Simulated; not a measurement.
{"material": "amorphous Er₂Zr₂O₇ on GaN", "family": "amorphous insulators on GaN and silicon carbide", "design": {"channel": "GaN", "host": "Er", "guest": "Zr", "share": 0.5, "nitrogen": 0}, "what": "one cell of amorphous Er₂Zr₂O₇", "formula": "Er18Zr18O63", "method": "Quenched from the melt with the learned potential PET-MAD, which also gave the vibrations, and relaxed with its cell in r²SCAN (our DFT code). The gap with vibrations is from one snapshot, so its difference from the gap at rest is noisy. A gap is at Γ. It passes over one filled level for every 20 anions, and up to as many empty ones that are spread over fewer than ten atoms. The optical permittivity is from r²SCAN in VASP.", "check_against_measurements": {"summary": "Barriers for holes were compared with 18 photoemission values from three groups, mostly of simple oxides on GaN. A change of insulator within one group's values was 0.63 eV off, against 1.03 eV for predicting no change, but among the metal oxides alone it was hardly better than predicting no change. Barriers for electrons failed the same check (1.6 eV off, no better than no change), and oxynitrides, the interface's own dipole and the other properties are unchecked.", "properties": {"barrier for holes": {"bar": "missed, with an error in a change of 0.63 eV, where 0.5 was allowed and predicting no change gives 1.03", "least_change_taken_as_resolved": "0.65 eV"}}, "failed": {"barrier for electrons": "an error in a change of 1.63 eV, against a bar of 0.50 and 1.60 for predicting no change"}}, "known_limit": "Against 12 measured cases on GaN and SiC, ten of this method's conduction edges were within about 0.8 eV, as often high as low. MgO's was about 3 eV too low, and that of an oxide of Al and Ti 1.5 eV too high. So a change in the barrier for electrons between insulators was no better than predicting none. Where our DFT code holds a lanthanide's 4f shell in the core, it uses pslibrary's PAW files with an added f projector. That projector was set by agreement with VASP, so a repeat in VASP isn't wholly independent.", "caveats": ["The learned potential treated Er as Y. DFT has Er with its 4f shell in the core, so the edges leave out any 4f levels.", "By our own rule, a cell is partly crystallised if its cations' strongest Bragg peak is over half a perfect crystal's. Glassy ones have 0.15 to 0.4 of it, and some lie between.", "The hybrid's gaps of these glasses can miss those of real films by about 2 eV either way. Silica's is 9.9 eV against a measured 8.9 (Afanas'ev and Stesmans, 2000), and MgO's barriers on GaN are 2.3 eV for holes and 0.1 for electrons, against a measured 1.2 and 2.8 (Supardan and colleagues, 2019)."], "quench_ps": 13.8, "partly_crystallised": true, "density_g_cm3": 6.855, "optical_permittivity_zz": 4.044, "gap_ev": {"r2scan": 4.391, "hse06": 5.434, "dielectric_dependent_pbe0": 6.165, "dielectric_dependent_pbe0_with_vibrations": 6.014}, "cations": {"Er": {"anions_around": 6.667, "median_bond_angstrom": 2.278}, "Zr": {"anions_around": 6.444, "median_bond_angstrom": 2.142}}, "largest_force_left_ev_angstrom": 0.045, "structure_from_learned_potential": {"lattice_angstrom": [[11.206, 0.0, 0.0], [0.0, 11.206, 0.0], [0.0, 0.0, 11.206]], "sites_fractional": [["O", 0.7214, 0.4396, 0.1497], ["Er", 0.4556, 0.8938, 0.872], ["Er", 0.3551, 0.344, 0.7765], ["O", 0.8119, 0.4583, 0.4013], ["O", 0.7251, 0.6666, 0.1575], ["O", 0.6837, 0.9258, 0.3518], ["O", 0.058, 0.9237, 0.9098], ["Er", 0.4626, 0.08, 0.6019], ["O", 0.4576, 0.9069, 0.4888], ["O", 0.9848, 0.3189, 0.7108], ["Zr", 0.7439, 0.9112, 0.7181], ["O", 0.2283, 0.3248, 0.077], ["O", 0.0935, 0.205, 0.3503], ["O", 0.3576, 0.3493, 0.3403], ["O", 0.2382, 0.4674, 0.8751], ["Er", 0.801, 0.2533, 0.1114], ["O", 0.9271, 0.6079, 0.6968], ["O", 0.7087, 0.5798, 0.9224], ["Zr", 0.0353, 0.9102, 0.5257], ["O", 0.9609, 0.5114, 0.927], ["O", 0.0491, 0.068, 0.6195], ["Er", 0.1931, 0.016, 0.7612], ["O", 0.2536, 0.5535, 0.1999], ["O", 0.6924, 0.7819, 0.5925], ["Zr", 0.3886, 0.6983, 0.1795], ["O", 0.3924, 0.7208, 0.7725], ["O", 0.366, 0.9511, 0.7039], ["O", 0.7409, 0.2764, 0.6926], ["Zr", 0.5745, 0.7836, 0.4159], ["Zr", 0.3505, 0.3985, 0.1659], ["Er", 0.8529, 0.4423, 0.7801], ["Zr", 0.8456, 0.682, 0.5571], ["O", 0.9696, 0.6105, 0.2131], ["O", 0.8583, 0.239, 0.4781], ["O", 0.8952, 0.7152, 0.012], ["O", 0.4962, 0.6651, 0.5449], ["O", 0.3619, 0.7691, 0.0154], ["Er", 0.5818, 0.6297, 0.7164], ["O", 0.4742, 0.5044, 0.8251], ["O", 0.6251, 0.79, 0.8142], ["O", 0.3737, 0.1415, 0.4369], ["Zr", 0.768, 0.0753, 0.4132], ["Er", 0.9952, 0.7297, 0.8426], ["O", 0.9058, 0.8339, 0.6483], ["Zr", 0.9068, 0.9848, 0.0023], ["Zr", 0.5106, 0.2311, 0.3272], ["Er", 0.233, 0.2707, 0.4897], ["O", 0.431, 0.5461, 0.0584], ["Zr", 0.6778, 0.1795, 0.8495], ["Zr", 0.3351, 0.6153, 0.9043], ["O", 0.468, 0.0915, 0.2294], ["Er", 0.3401, 0.9705, 0.3177], ["O", 0.9553, 0.3872, 0.1402], ["O", 0.0193, 0.8981, 0.1407], ["Zr", 0.0656, 0.0542, 0.2542], ["Zr", 0.9075, 0.1738, 0.6609], ["O", 0.9239, 0.9882, 0.3677], ["O", 0.7138, 0.103, 0.0116], ["O", 0.1578, 0.9543, 0.4009], ["O", 0.5109, 0.6184, 0.3067], ["Zr", 0.7148, 0.3538, 0.5216], ["Er", 0.3325, 0.788, 0.5965], ["O", 0.9768, 0.7439, 0.4374], ["Zr", 0.713, 0.7625, 0.9826], ["O", 0.3475, 0.402, 0.5938], ["Er", 0.584, 0.4301, 0.9806], ["O", 0.1257, 0.4529, 0.4148], ["Zr", 0.1905, 0.8752, 0.0465], ["Er", 0.1171, 0.475, 0.0332], ["O", 0.2169, 0.0204, 0.1672], ["Er", 0.9795, 0.365, 0.3397], ["Er", 0.1292, 0.6375, 0.3371], ["Er", 0.3971, 0.5196, 0.4526], ["O", 0.7555, 0.3305, 0.9324], ["O", 0.7377, 0.6854, 0.3895], ["O", 0.1504, 0.8479, 0.6497], ["O", 0.7841, 0.0334, 0.5855], ["Er", 0.8731, 0.7879, 0.2464], ["O", 0.8519, 0.0886, 0.8148], ["O", 0.8258, 0.8656, 0.8732], ["Zr", 0.6782, 0.5364, 0.2969], ["O", 0.1596, 0.6859, 0.9504], ["O", 0.5203, 0.2668, 0.865], ["O", 0.2856, 0.9756, 0.9308], ["O", 0.721, 0.5127, 0.6245], ["Er", 0.6189, 0.9909, 0.1645], ["O", 0.2923, 0.1793, 0.68], ["O", 0.5137, 0.3251, 0.1547], ["O", 0.2794, 0.6745, 0.4477], ["O", 0.9497, 0.1223, 0.1179], ["O", 0.5827, 0.4112, 0.4059], ["O", 0.7021, 0.1701, 0.2661], ["O", 0.5998, 0.0316, 0.7595], ["Zr", 0.8591, 0.5468, 0.0757], ["O", 0.481, 0.8386, 0.2596], ["O", 0.7889, 0.9004, 0.1101], ["O", 0.2406, 0.7883, 0.2161], ["O", 0.611, 0.1882, 0.4848], ["O", 0.5737, 0.8683, 0.0262]]}, "structure_after_r2scan": {"lattice_angstrom": [[11.255, -0.111, 0.015], [-0.111, 11.135, 0.111], [0.015, 0.111, 10.943]], "sites_fractional": [["O", 0.7186, 0.4349, 0.1507], ["Er", 0.4559, 0.8907, 0.8717], ["Er", 0.3533, 0.3415, 0.7794], ["O", 0.8138, 0.462, 0.401], ["O", 0.728, 0.6642, 0.1554], ["O", 0.6795, 0.9312, 0.3569], ["O", 0.0614, 0.9214, 0.9052], ["Er", 0.4597, 0.0783, 0.601], ["O", 0.4545, 0.9059, 0.4894], ["O", 0.9849, 0.3258, 0.7106], ["Zr", 0.7397, 0.9072, 0.7138], ["O", 0.2154, 0.3239, 0.088], ["O", 0.0926, 0.2095, 0.3512], ["O", 0.3564, 0.3514, 0.3437], ["O", 0.2391, 0.4616, 0.8811], ["Er", 0.802, 0.2518, 0.1091], ["O", 0.9299, 0.6087, 0.6937], ["O", 0.7092, 0.5801, 0.9194], ["Zr", 0.036, 0.9109, 0.5242], ["O", 0.962, 0.5187, 0.9226], ["O", 0.0517, 0.069, 0.6231], ["Er", 0.1967, 0.0113, 0.7595], ["O", 0.2469, 0.5556, 0.1905], ["O", 0.6896, 0.7784, 0.5912], ["Zr", 0.3882, 0.6989, 0.1824], ["O", 0.3939, 0.7193, 0.7719], ["O", 0.3641, 0.9465, 0.703], ["O", 0.7457, 0.2766, 0.6944], ["Zr", 0.5738, 0.7835, 0.4174], ["Zr", 0.3439, 0.3995, 0.1662], ["Er", 0.853, 0.4439, 0.7782], ["Zr", 0.8446, 0.681, 0.5526], ["O", 0.9752, 0.6051, 0.2092], ["O", 0.8617, 0.2426, 0.4771], ["O", 0.8979, 0.7194, 0.0163], ["O", 0.4935, 0.6619, 0.5493], ["O", 0.3605, 0.7691, 0.0143], ["Er", 0.5827, 0.6272, 0.7193], ["O", 0.4724, 0.5012, 0.8263], ["O", 0.6207, 0.7885, 0.8148], ["O", 0.3715, 0.1402, 0.4348], ["Zr", 0.7703, 0.0779, 0.4131], ["Er", 0.9973, 0.7258, 0.8434], ["O", 0.9015, 0.8349, 0.6414], ["Zr", 0.9118, 0.9851, 0.9959], ["Zr", 0.5098, 0.2306, 0.3249], ["Er", 0.2341, 0.2673, 0.4897], ["O", 0.4363, 0.5483, 0.0613], ["Zr", 0.6734, 0.1797, 0.8494], ["Zr", 0.3348, 0.6123, 0.9067], ["O", 0.4719, 0.0889, 0.2281], ["Er", 0.3409, 0.9699, 0.3162], ["O", 0.9525, 0.3854, 0.1384], ["O", 0.0229, 0.8983, 0.1426], ["Zr", 0.0686, 0.0589, 0.2524], ["Zr", 0.913, 0.1756, 0.666], ["O", 0.9256, 0.9918, 0.3702], ["O", 0.6999, 0.1081, 0.0165], ["O", 0.1607, 0.9593, 0.4003], ["O", 0.5118, 0.6181, 0.3071], ["Zr", 0.7159, 0.3529, 0.5224], ["Er", 0.3308, 0.7847, 0.5964], ["O", 0.9805, 0.7425, 0.4308], ["Zr", 0.7128, 0.763, 0.9835], ["O", 0.3411, 0.4006, 0.5964], ["Er", 0.5825, 0.4275, 0.9821], ["O", 0.1249, 0.4549, 0.4147], ["Zr", 0.1921, 0.8752, 0.0475], ["Er", 0.113, 0.478, 0.0371], ["O", 0.2196, 0.0245, 0.1654], ["Er", 0.9795, 0.3667, 0.3417], ["Er", 0.1304, 0.6363, 0.3376], ["Er", 0.3986, 0.5185, 0.4558], ["O", 0.7542, 0.335, 0.9326], ["O", 0.7375, 0.689, 0.3857], ["O", 0.1504, 0.8431, 0.6499], ["O", 0.785, 0.0406, 0.5917], ["Er", 0.8826, 0.7808, 0.2356], ["O", 0.8591, 0.0972, 0.83], ["O", 0.8269, 0.8651, 0.8685], ["Zr", 0.6773, 0.5371, 0.2964], ["O", 0.159, 0.683, 0.9482], ["O", 0.5205, 0.2684, 0.8622], ["O", 0.2903, 0.9767, 0.9307], ["O", 0.7205, 0.5135, 0.6273], ["Er", 0.6206, 0.9891, 0.1656], ["O", 0.2955, 0.1755, 0.6797], ["O", 0.5062, 0.3261, 0.151], ["O", 0.2854, 0.6718, 0.4415], ["O", 0.9483, 0.1227, 0.1143], ["O", 0.5812, 0.4113, 0.4096], ["O", 0.7028, 0.1741, 0.2659], ["O", 0.5973, 0.0298, 0.7596], ["Zr", 0.8569, 0.5433, 0.0721], ["O", 0.4801, 0.8406, 0.2594], ["O", 0.7903, 0.9023, 0.1101], ["O", 0.2411, 0.791, 0.2192], ["O", 0.6102, 0.1866, 0.4874], ["O", 0.5742, 0.8649, 0.0287]]}, "run_times": ["r²SCAN and HSE06 on the channel's crystal in our DFT code (4 atoms): 11 s on 16 vCPUs (Intel Xeon).", "melt, quench and vibrations of the glass with PET-MAD, 6 runs (99 atoms): 2,040 to 2,109 s each on 4 vCPUs (AMD EPYC).", "r²SCAN relaxation of the glass in our DFT code, 6 runs (99 atoms): 225 to 814 s each on 16 vCPUs (AMD EPYC, Intel Xeon).", "levels of the glass in our DFT code, once with HSE06 and twice with dielectric-dependent PBE0, 6 runs (99 atoms): 215 to 430 s each on 16 vCPUs (AMD EPYC, Intel Xeon).", "melt and quench of the insulator on the channel with PET-MAD, 10 runs (276 atoms): 1,455 to 6,956 s each on 16 vCPUs (AMD EPYC).", "r²SCAN relaxation of the stack in our DFT code, 10 runs (366 atoms): 337 to 1,085 s each on 16 vCPUs (AMD EPYC, Intel Xeon)."]}